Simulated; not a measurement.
{"defect": "a dangling bond on Si, backed by three Si (a centre of the Pb family)", "passivant": "F", "place": "0.9 Å into the Si from interface 1, the upper (110) face of Si under SiO₂", "stack": "HfO₂/SiO₂ on Si(110)", "series": ["one dangling bond's passivants (at H106, a dangling bond on Si, backed by three Si (a centre of the Pb family)) in a stack of HfO₂/SiO₂ on Si(110), by the passivant", "F on the dangling bonds in a stack of HfO₂/SiO₂ on Si(110)"], "model": "The clean cell has 290 atoms and is 10.9 × 11.5 Å in the plane. It repeats 15 Å of Si, 5 Å of amorphous SiO₂, 10 Å of amorphous HfO₂ and 5 Å of amorphous SiO₂, with no vacuum. The cell is a periodic stack of 15 Å of Si(110), at its own r²SCAN lattice in the plane, and 10 Å of amorphous HfO₂, of about 8.9 g/cm³, with 5 Å of amorphous SiO₂ between them on each side. The channel's two faces have 20 Si–O and 4 Si–H bonds. The film has just enough oxygen to close every shell. The learned potentials NEP89 and PET-MAD melted the film and cooled it over about 160 ps, with restraints that kept the faces' chosen bonds, the layers and a small dipole, and kept it from crystallising. It was chosen from several such quenches for a clean gap and a weak field in the channel, in r²SCAN. r²SCAN made and undid 24 defects in it, to let it settle, and relaxed its atoms and its period. A real interface has many local structures, and this is only one model.", "method": "Plane-wave PAW DFT in our DFT code, with waves that fade out about a cutoff of 510 eV and end at 561, the one k-point (¼, ¼, ¼) and 0.01 eV of Gaussian smearing. The meta-GGA r²SCAN and the screened hybrid HSE06 each relaxed all the atoms, at a fixed lattice. The learned potential PET-MAD, which knows no charge, relaxed 11 starts of the bare defect and 40 with the passivant, and proposed their forms. Rough neutral single points, and then the relaxed states' orbitals, suggested which charges could be stable with the Fermi level between about -1.6 and 2.7 eV on HSE06's scale below. No charge past ±4 was tried, nor past ±2 in a cell that differs from the clean one only by an O atom or an added H. r²SCAN relaxed the likeliest forms, and any that were built by rule, with the charge +1, 0 or −1 when bare and 0 with the passivant. In each charge that the passivated one held, it also relaxed any new form among the lowest two that another learned potential found from those forms and 32 or more distortions. For the passivated defect that search had two rounds, whose starts and forms are counted together, repeats included. The second had more and other distortions, and handed up to twice as many forms to r²SCAN. HSE06 relaxed the lowest of them, and further starts. Each charge's lowest state was then solved again with a free spin and a search for lower electronic states. A charge counts only if it stays at the defect, and its periodic images are removed by this study's own solution of Komsa and Pasquarello's model for layered dielectrics. The single points are only of the charges that HSE06 holds. So small a cell can't show a shallow level. A layer's band edges are calculated apart, in the same functional on a k-mesh, and lined up by the potential at its inner atoms. They are the bulk material's, and lack a thin layer's confinement, though a monolayer's are those of the lone sheet. A crystal's have r²SCAN's shift from spin–orbit coupling, which nothing else has, and a glass's lie in the tails of its bands. No energy has vibrations or temperature.", "known_errors": "Against 10 measured activation energies of H₂'s reaction with dangling bonds and of the H's loss, with zero-point terms, HSE06 was 0.35 eV off on average (16% of their size). That missed our marks, but beat predicting no change between like cases. The others' mean misses were: HISS 0.36 eV (17%), r²SCAN 0.39 eV (18%). At the Si and Ge of a channel, its barriers counted from H₂ in the gas were on average 0.33 eV too low (21%), and its energies to free an H atom 0.48 eV too high (18%). Some of the measured barriers count from H₂ dissolved in the oxide, which could move that first error by 0.1 eV (6%) either way. Those are all in Si, SiGe, SiC or SiO₂, and no other material's, passivant's or step's energy was checked. r²SCAN's anharmonic X–H stretches were on average 2.6% from 12 measured ones, some of them on free surfaces. That failed our check, as it did no better between like cases than predicting no change. Against 10 measured levels of dangling bonds at Si and SiC under SiO₂, HSE06 was 0.58 eV off on average (28% of the gap). That failed our check, as it did no better between like cases than predicting no change. On Si its +1/0 levels were on average 0.31 eV too low (28%), and its 0/−1 levels 0.13 eV too high (12%). On SiC those of a C adatom over a second-layer C, which may not be the measured centre, were 2.01 eV too high (62%). Against 46 measured levels of main-group defects in bulk crystals, placed in the middle of such stacks' channels, HSE06 gave a value for 43, and was 0.13 eV off on average (7% of the gap). That missed our marks, but beat predicting no change between like cases. Against 24 measured levels of transition metals placed likewise, HSE06 was 0.18 eV off on average (13% of the gap). That passed our check. Against 9 measured levels in insulators, which are less surely assigned, HSE06 gave a value for 7, and was 0.54 eV off on average (8% of the insulator's calculated gap), mostly too low. That missed our marks, but beat predicting no change between like cases. Against 36 measured valence offsets at insulators, HSE06 was 0.73 eV off on average (36% of their size), mostly too low. That missed our marks, but beat predicting no change between like cases. HSE06's isotropic hyperfine couplings were a median of 22% from 9 measured ones. That missed our marks, but beat predicting no change between like cases. This stack's HSE06 barrier for holes from Si into amorphous SiO₂, as a mean over its interfaces, is 0.91 eV (20%) under the median of 4 laboratories' measurements. This stack's HSE06 barrier for holes from amorphous HfO₂ into amorphous SiO₂, as a mean over its interfaces, is 0.26 eV (25%) under the median of 2 laboratories' measurements. This stack's HSE06 barrier for electrons from the valence edge of Si into amorphous SiO₂, as a mean over its interfaces, is 0.33 eV (8%) under the median of 2 laboratories' measurements. A 4×4 k-mesh moved r²SCAN's formation energies of seven defects by up to 0.03 eV (about 1%) in a stack on Si that is 12 Å wide, and a Si vacancy's by 0.18 eV (about 5%) in one of 11 Å. The search for forms had one round unless the method says two, and it can miss a lower one, above all in a glass. After one round, a harder search put some charge over 0.1 eV lower in r²SCAN in 18 of 70 random defects, by 0.55 eV on average (19% of those formation energies) and up to 1.3. After two, a third round did so in 8 of 50 others, by 0.47 eV on average (23% of those formation energies) and up to 1.0. A state with fewer than two unpaired electrons had our DFT code's light search for lower electronic states, and its standard one lowered none of 180 such states. In 139 defects, VASP's r²SCAN levels on the same structures differed by 0.02 eV on average (0.8% of the first layer's HSE06 gap). In 73 cases drawn at random, a wider search from another seed found a passivated form over 0.1 eV lower in r²SCAN for 21, by up to 3.44 eV (74% of its binding energy). In 69 cases, VASP's r²SCAN binding energy on the same structures differed by 0.03 eV on average (0.5%).", "notes": ["The stack was built round an H atom at this site, so a larger passivant may have less room than one that was there as the insulator grew.", "In each charge the search preferred forms in which the passivant stays as a cap on that atom. One with other bonds can be lower.", "The lone interstitial: In HSE06's charge +1 it brings the new bonds Si50–F291 and Si51–F291. In HSE06's charge −1 it brings the new bond Si61–F291.", "Bare: In charge +1 the atoms ended in different forms in HSE06 and r²SCAN, so part of their difference is one of structure.", "Bare: At a level outside the gap of Si, one of the two charges would in time give its carrier to those bands. It stays at the defect here, since this thin cell's gap is wider or its own atoms hold it.", "With the passivant: No other charge was run, as no form had an orbital at the defect that could take one in that range. This cell can't show a shallow level."], "conventions": "Edges, levels and orbitals count from each functional's own valence edge of Si, where that layer comes nearest to the bare defect, though a lone interstitial inside that layer counts from the edge at its own place. A built-in field makes that edge vary with depth, which moves any energy that changes the charge. A binding energy is what it takes to remove the passivant, and a reaction energy is negative where passivation gives energy off. An energy at an edge or at mid-gap has the Fermi level there in Si, and each defect in its lowest held charge. Atoms keep their numbers in the clean stack, added ones follow those, and z runs across the layers. Each near atom is at its periodic image nearest the defect, so a bond may cross the cell's edge. An IAO charge is an atom's charge in our DFT code's intrinsic atomic orbitals.", "band_edges_eV": {"HSE06": {"Si": {"valence": 0.0, "conduction": 1.13}, "amorphous SiO₂": {"valence": -3.54, "conduction": 3.93}, "amorphous HfO₂": {"valence": -2.85, "conduction": 2.7}}, "HISS": {"Si": {"valence": 0.0, "conduction": 1.41}, "amorphous SiO₂": {"valence": -4.04, "conduction": 4.5}, "amorphous HfO₂": {"valence": -3.24, "conduction": 3.12}}, "TASK": {"Si": {"valence": 0.0, "conduction": 1.0}, "amorphous SiO₂": {"valence": -3.37, "conduction": 5.13}, "amorphous HfO₂": {"valence": -2.6, "conduction": 2.72}}, "r²SCAN": {"Si": {"valence": 0.0, "conduction": 0.76}, "amorphous SiO₂": {"valence": -2.96, "conduction": 3.4}, "amorphous HfO₂": {"valence": -2.37, "conduction": 2.07}}, "G₀W₀ from HSE06, in the bulk crystal, on HSE06's scale, with no like correction to the defect's levels": {"known_error": "G₀W₀'s edges aren't shown to be better than the hybrids'. It has no vertex terms or vibrations, its gap of Si is 1.41 eV, or 26% over the 1.12 measured at room temperature, and a start from r²SCAN made seven crystals' gaps 6 to 15% narrower.", "Si": {"valence": -0.55, "conduction": 0.86}}}, "binding_energy_eV": {"against a free F atom": {"with both in charge 0": {"HSE06": 4.91, "HISS": 5.03, "r²SCAN": 5.1}, "at the valence edge": {"HSE06": 4.59, "HISS": 4.61, "r²SCAN": 5.02}, "at mid-gap": {"HSE06": 4.91, "HISS": 5.03, "r²SCAN": 5.1}, "at the conduction edge": {"HSE06": 4.91, "HISS": 5.03, "r²SCAN": 5.1}}, "against interstitial F, as found at one place 6.5 Å into the Si": {"at the valence edge, where HSE06 gives that the charge +1": {"HSE06": 1.52, "r²SCAN": 1.98}, "at mid-gap, where HSE06 gives that the charge +1": {"HSE06": 2.4, "r²SCAN": 2.44}, "at the conduction edge, where HSE06 gives that the charge −1": {"HSE06": 2.3, "r²SCAN": 2.39}}}, "reaction_energy_at_mid-gap_eV": {"exchanging atoms with F₂ molecules": {"HSE06": -4.14, "HISS": -4.38, "r²SCAN": -4.25}, "from HF, giving off 1/2 H₂": {"HSE06": -1.23, "HISS": -1.34, "r²SCAN": -1.43}}, "effect on the gap of Si": {"bare, it has a deep level in the gap; with the passivant, it is neutral across the gap": ["HSE06", "HISS", "r²SCAN"]}, "lowest_held_charges_as_the_Fermi_level_rises_through_that_gap": {"bare": {"HSE06": ["+1", "0"], "HISS": ["+1", "0"], "TASK": ["+1", "0"], "r²SCAN": ["+1", "0"]}, "passivated": {"HSE06": ["0"], "HISS": ["0"], "r²SCAN": ["0"]}}, "charge_transition_levels_eV": {"bare": {"+1/0": {"HSE06": 0.32, "HISS": 0.42, "TASK": 0.13, "r²SCAN": 0.08}, "0/−1": {"HSE06": 1.26, "HISS": 1.59, "TASK": 1.19, "r²SCAN": 1.0}}, "passivated": "No deep level was found."}, "agreement_of_the_functionals": {"spread_of_the_binding_energy_at_mid-gap": "0.19 eV, or 4% of HSE06's binding energy", "all_give_the_reaction_with_the_elements_one_sign": true, "all_give_one_effect_on_the_gap": true}, "bare_at_mid-gap_in_HSE06": [{"charge": "0", "net_spin_moment_mu_B": 1, "atoms": [{"atom": "Si94", "bonds_angstrom": {"Si89": 2.298, "Si79": 2.303, "Si87": 2.322}, "bond_angles_degrees": [107.8, 115.3, 117.8], "iao_charge": -0.09, "iao_charge_in_the_clean_stack": 0.02}], "largest_move_of_a_host_atom_angstrom": {"within 5 Å": 0.18, "beyond": 0.12}, "hirshfeld_spins": {"Si94": 0.52}, "hyperfine_couplings_MHz": [{"atom": "Si94", "isotope": "Si-29", "isotropic": -245.7, "principal_values": [-386.2, -176.5, -174.5]}, {"atom": "Si67", "isotope": "Si-29", "isotropic": -46.0, "principal_values": [-54.0, -42.8, -41.2]}, {"atom": "O152", "isotope": "O-17", "isotropic": -39.9, "principal_values": [-48.1, -35.9, -35.8]}, {"atom": "Si79", "isotope": "Si-29", "isotropic": 18.7, "principal_values": [17.6, 18.1, 20.4]}], "localised_orbitals": [{"eV": 0.14, "spin": "up", "filling": 1.0, "share_on_the_near_atoms": 0.72, "largest_shares": {"Si94": 0.36, "Si87": 0.06}}, {"eV": 1.51, "spin": "down", "filling": 0.0, "share_on_the_near_atoms": 0.62, "largest_shares": {"Si94": 0.29, "Si87": 0.05}}], "included_correction_for_periodic_images_eV": 0.0}], "passivated_in_HSE06": [{"charge": "0", "net_spin_moment_mu_B": 0, "atoms": [{"atom": "F291", "bonds_angstrom": {"Si94": 1.619}, "iao_charge": -0.52}, {"atom": "Si94", "bonds_angstrom": {"F291": 1.619, "Si87": 2.321, "Si89": 2.335, "Si79": 2.341}, "bond_angles_degrees": [89.2, 102.7, 113.0, 114.7, 117.3, 120.2], "iao_charge": 0.53, "iao_charge_in_the_clean_stack": 0.02}], "new_bonds_angstrom": {"Si94–F291": 1.62}, "largest_move_of_a_host_atom_angstrom": {"within 5 Å": 0.1, "beyond": 0.05}, "included_correction_for_periodic_images_eV": 0.0, "near_atoms_angstrom": {"Si94": [-0.31, -0.25, -0.7], "F291": [0.31, 0.25, 0.7], "Si87": [-1.64, 1.65, -0.77], "Si89": [-1.29, -2.37, -0.56], "O152": [1.47, -1.57, 1.74], "Si79": [1.26, -0.53, -2.42], "O99": [-2.17, 2.07, 0.76], "Si277": [2.18, -0.2, 2.28], "O105": [2.89, 0.7, 1.1], "O101": [-1.52, -2.58, 1.07], "O103": [0.18, 3.23, 0.86], "Si91": [-0.06, 3.37, -0.8], "O252": [1.13, 0.62, 3.22], "Si82": [2.7, 1.31, -2.32], "Si136": [-1.34, 3.3, 1.51], "Si93": [3.83, 1.13, -0.2], "Si76": [-3.09, 1.43, -2.51], "Si67": [-0.15, -0.55, -4.3], "Si78": [-2.88, -2.45, -2.34]}}], "run_times": ["r²SCAN relaxation in our DFT code, 9 runs (289 to 290 atoms): 162 to 516 s each on 16 vCPUs (AMD EPYC).", "search of the defect's forms with the learned potential PET-MAD, 5 runs (289 to 291 atoms): 158 to 376 s each on 16 vCPUs (AMD EPYC, Intel Xeon).", "r²SCAN single point with a search for lower states in our DFT code, 4 runs (289 to 290 atoms): 184 to 389 s each on 32 vCPUs (AMD EPYC).", "r²SCAN rough single points on the proposed forms in our DFT code, 10 runs (289 to 291 atoms): 65 to 539 s each on 16 vCPUs (AMD EPYC, AMD EPYC 9755, Intel Xeon 6975P-C, Intel Xeon Platinum 8259CL).", "HSE06 relaxation in our DFT code (290 atoms): 464 s on 32 vCPUs (AMD EPYC).", "HSE06 single point with a search for lower states in our DFT code, 3 runs (289 to 290 atoms): 65 to 86 s each on one H200.", "HSE06 relaxation in our DFT code, 4 runs (289 atoms): 24 to 45 s each on one H200.", "HSE06 single point with a search for lower states in our DFT code, 5 runs (289 to 291 atoms): 68 to 75 s each on one H100.", "HISS single point with a search for lower states in our DFT code, 4 runs (289 to 290 atoms): 83 to 105 s each on one H200.", "TASK single point with a search for lower states in our DFT code, 4 runs (289 to 290 atoms): 185 to 243 s each on 32 vCPUs (AMD EPYC).", "r²SCAN relaxation in our DFT code, 25 runs (290 to 291 atoms): 14 to 42 s each on one H100.", "relaxations with a learned potential, and not DFT, 8 runs (290 to 291 atoms): 6 to 12 s each on one shared H100.", "r²SCAN single point with a search for lower states in our DFT code, 4 runs (290 to 291 atoms): 19 to 21 s each on one H100.", "HSE06 relaxation in our DFT code, 5 runs (290 to 291 atoms): 19 to 54 s each on one H100.", "HISS single point with a search for lower states in our DFT code (290 atoms): 92 s on one H100."]}